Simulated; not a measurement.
{"formula": "LaCoRuSi2", "space_group": "I-4m2", "property": "optical response and colour of a metal", "method": {"name": "r²SCAN", "program": "dft", "known_error": "In our tests on 21 metals, its reflectance near 633 nm missed the measured one by 4 percentage points in the median, but by 19 to 28 in copper, TiN and AuAl₂, and in an earlier test by 38 in VN."}, "notes": ["The spectrum is that of independent particles, without local fields or spin–orbit coupling. The free electrons' damping isn't calculated, but taken as 0.1 eV. The transitions between bands are smeared by 0.1 eV, and their lifetimes, which would smooth peaks and dips, are left out.", "A reflectance is a flat surface's at normal incidence, and the colour is that of its mirror reflection in daylight. They and ε are means over polarisations. The film is free-standing and has that mean ε, and the sunlight is AM1.5G. The sphere is far smaller than the wavelength, and a value for a range is a mean over photon energy. The dip is the lowest clear local minimum from 390 to 750 nm, and its place is only rough.", "r²SCAN misplaces the f levels of La, so the transitions from or to them are unreliable.", "The lowest plasmon is taken as the first energy at which ε₁ rises through zero with an ε₂ under 2, or under 5 if that zero is sharp. The strongest peak of energy loss can lie far higher. Over 8 eV ε₁ often grazes zero, so the plasmon can be many eV wide, and another zero could have counted. Its energy hasn't been tested against measurement.", "The remaining notes are on the crystal's structure and ground state.", "r²SCAN puts the magnetic metals Cr, Fe and Co too low in energy beside many of their compounds, so one that has been made can seem unstable, most of all where that element is among its competing phases."], "values": {"unscreened_plasma_energy_of_free_electrons_eV": 3.88, "least_unscreened_plasma_energy_over_polarisations_eV": 3.07, "polarisation_of_plasmon_and_onset": "along c", "lowest_plasmon_eV": 15.61, "interband_onset_eV": null, "reflectance_percent": {"450 nm": 44, "550 nm": 41, "633 nm": 47, "650 nm": 47}, "permittivity_at_633_nm": {"ε1": 3.5, "ε2": 17}, "dip_in_reflectance": {"wavelength_nm": 540, "reflectance_percent": 41}, "interband_ε2": {"0.5 eV": 27, "0.75 eV": 30, "1 eV": 23, "1.25 eV": 18, "1.5 eV": 17, "2 eV": 16, "3 eV": 10, "5 eV": 7.7}, "colour_CIELAB": {"L*": 72, "a*": 3, "b*": -1, "C*": 4}, "sunlight_absorbed_by_an_opaque_piece_percent": 49, "daylight_through_a_10_nm_film_percent": 31, "width_of_hyperbolic_range_eV": 0.0, "absorption_of_a_small_sphere_in_water_um2_per_um3": {"400 to 700 nm": 16, "700 to 1350 nm": 7.4}, "mean_interband_ε2_from_800_to_2500_nm": 23}, "structure": {"cell": {"a": 4.083, "c": 10.191}, "sites": [["La", "2a", 0, 0, 0], ["Co", "2c", 0, 0.5, 0.25], ["Ru", "2d", 0, 0.5, 0.75], ["Si", "4e", 0, 0, 0.3607]], "relaxed_in": "r²SCAN", "starting_structure": "a calculated one from the Open Quantum Materials Database"}, "ground_state": {"method": "r²SCAN", "program": "dft", "energy_above_hull_meV_per_atom": 13, "magnetic_order": "none"}, "notes_on_the_results": {"notes": ["The free electrons' plasma energy is 3.88 eV (3.1 across c and 5.1 along c). The plasmon is given for light polarised along c, where the crystal conducts best. That polarisation's ε₁ first rises through zero at 1.60 eV, but with an ε₂ of 9.6 that is too damped to count as a plasmon. The lowest zero that is sharp, or has little loss, is the plasmon at 15.61 eV.", "Up to 8 eV, the mean ε₂ of the transitions between bands has local peaks of 13 at 4.0 eV and 9.4 at 6.6 eV. For light polarised along c, the ε₂ of the transitions between bands is already over 1 at 0.3 eV, the lowest energy that is looked at, so no onset is given. A clear window, in which it stays under 1 just above the plasmon, is looked for only where the plasmon lies under 5 eV.", "At 633 nm, depending on the polarisation, it reflects 50% across c and 40% along c, a contrast of 10 points.", "The absorption of a small sphere of it in water has no strong, clear peak between 0.5 and 5 eV, but rises to 51 μm² per μm³ by 5 eV. The sphere's plasmon needs ε₁ near −3.5 and a small ε₂.", "From 4.63 eV to 6.00 eV, ε₁ is negative for one polarisation and positive for another, and that is the widest of several such stretches. But to count as hyperbolic it has to be larger in size than ε₂ in both, and no such range is 0.05 eV wide. Within that stretch it comes nearest at 5.52 eV, where ε is 3.0 + 7.7i across c and −1.3 + 8.3i along c."]}, "run_times": {"this_property": ["r²SCAN single point with independent-particle optics (5 atoms, 864 k-points, 75 bands, k·p interpolation between the k-points): 57 s on 4 vCPUs (AMD EPYC)."]}}